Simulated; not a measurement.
{"formula": "Li2Se", "space_group": "Fm-3m", "property": "elastic stiffness", "method": {"name": "r²SCAN, from the stresses under strains of about 1% with the atoms relaxed, at 0 K", "program": "dft", "known_error": "In our tests of r²SCAN on semiconductors and insulators without moments, the bulk modulus was typically 6% from the measured one (167 crystals), and the shear modulus 4%, mostly too high (57)."}, "notes": ["The constants are the independent ones, in Voigt's notation.", "The first three moduli are a polycrystal's, as Hill's means of Reuss's and Voigt's bounds, and they give the sound speeds and the Debye temperature. The hydrostatic bulk modulus is a single crystal's, in the limit of zero pressure. The minimum conductivity is Cahill's estimate of what vibrations alone would carry in the same solid fully disordered, at high temperature, and isn't the crystal's.", "An elastically stable crystal can still have unstable vibrations.", "The remaining notes are on the crystal's structure and ground state.", "The gap in r²SCAN is typically 20 to 30% too narrow, by our tests."], "caution": "The crystal's structure or ground state is in some doubt; see the notes after the results.", "structure": {"cell": {"a": 5.985}, "sites": [["Li", "8c", 0.25, 0.25, 0.25], ["Se", "4a", 0, 0, 0]], "relaxed_in": "r²SCAN", "starting_structure": "a measured one from the Crystallography Open Database"}, "values": {"bulk_modulus_GPa": 35.3, "shear_modulus_GPa": 28.5, "young_modulus_GPa": 67.4, "poisson_ratio": 0.18, "elastically_stable": true, "elastic_constants_GPa": {"C11": 70.6, "C12": 17.7, "C44": 30.0}, "density_g_per_cm3": 2.88, "hydrostatic_bulk_modulus_GPa": 35.3, "bulk_modulus_bounds_GPa": [35.3, 35.3], "shear_modulus_bounds_GPa": [28.4, 28.6], "universal_anisotropy_index": 0.03, "bulk_over_shear_modulus": 1.24, "young_moduli_along_x_y_z_GPa": [63.5, 63.5, 63.5], "linear_compressibilities_along_x_y_z_per_TPa": [9.43, 9.43, 9.43], "longitudinal_sound_speed_km_per_s": 5.05, "transverse_sound_speed_km_per_s": 3.15, "mean_sound_speed_km_per_s": 3.47, "debye_temperature_K": 395, "minimum_lattice_thermal_conductivity_W_per_m_K": 0.92}, "measured": ["Measured: density 2.91 g/cm³."], "ground_state": {"method": "r²SCAN", "program": "dft", "energy_above_hull_meV_per_atom": 0, "magnetic_order": "none"}, "notes_on_the_results": {"notes": ["The remaining notes are on the crystal's structure and ground state.", "Learned potentials relaxed some other structures of this formula and put them higher, and DFT didn't calculate them, so one may still be lower."]}, "run_times": {"this_property": ["r²SCAN relaxation in a fixed cell for the elastic constants, 2 runs (3 atoms, 7×7×7 k-mesh, 3 steps): 5 to 9 s each on 4 vCPUs (AMD EPYC)."]}}